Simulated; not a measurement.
{"formula": "Cu2Au6Al", "space_group": "C2/m", "property": "plasma frequency and Fermi velocity", "method": {"name": "r²SCAN", "program": "The DFT code and BoltzTraP2 26.3.1", "known_error": "In our tests on 28 metals, its plasma frequencies missed the measured ones by 13% in the median and were mostly too high, most of all in the magnets Fe and FeSn, at 1.7 and 2.6 times the measured."}, "notes": ["BoltzTraP2 interpolated the bands from 2921 irreducible k-points. The sums over the Fermi surface are at 300 K, without spin–orbit coupling. The plasma frequency is Drude's, unscreened. All electrons are taken to have one mean free path λ, which isn't calculated. Correlations that make electrons heavier are left out."], "caution": "The crystal's structure or ground state is in some doubt; see the notes after the results.", "values": {"plasma_frequency_eV": 6.96, "rms_fermi_velocity_1e5_m_per_s": 10.4, "resistivity_times_mean_free_path_1e-16_ohm_m2": 11.1, "lowest_plasma_frequency_eV": 5.86, "highest_plasma_frequency_eV": 7.68, "resistivity_times_mean_free_path_along_best_axis_1e-16_ohm_m2": 9.34, "resistivity_times_mean_free_path_along_worst_axis_1e-16_ohm_m2": 14.4}, "structure": {"cell": {"a": 8.63, "b": 4.1, "c": 8.35, "beta": 104.15}, "sites": [["Cu", "4i", 0.3236, 0, 0.7681], ["Au", "4i", 0.0027, 0, 0.3123], ["Au", "4i", 0.3347, 0, 0.4422], ["Au", "4i", 0.3432, 0, 0.0937], ["Al", "2a", 0, 0, 0]], "relaxed_in": "r²SCAN", "starting_structure": "a calculated one from the Alexandria database"}, "ground_state": {"method": "r²SCAN", "program": "dft", "energy_above_hull_meV_per_atom": 23, "magnetic_order": "none"}, "notes_on_the_results": {"notes": ["The plasma frequency is 7.68 eV at 6° from a, 7.22 along b and 5.86 at 6° from the normal to the ab plane, with a root mean square of 6.96. On their own k-mesh, these sums have 0.27 states per eV and atom at the Fermi level.", "The resistivity times λ is 9.34 × 10⁻¹⁶ Ω m² at 6° from a, 10.6 along b and 14.4 at 6° from the normal to the ab plane, with a harmonic mean of 11.1.", "The remaining notes are on the crystal's structure and ground state.", "The crystal lies 23 meV per atom above another structure of this formula, one built by analogy with a form of Pd₆Cu₂Al, in space group Fmmm."]}, "run_times": {"this_property": ["r²SCAN single point with band energies, 10 runs (9 atoms, 300 k-points): from 16 s (bands at 320 k-points) to 37 s (bands at 974 k-points) on 16 vCPUs (Intel Xeon), summing to 4.1 min.", "BoltzTraP2, band interpolation and Boltzmann transport, 4 runs (9 atoms, 5 bands): from 9 s (414 irreducible k-points) to 51 s (2,921 irreducible k-points) on 4 vCPUs (AMD EPYC), summing to 81 s.", "Together these used 70 vCPU-minutes."]}}